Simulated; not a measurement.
{"formula": "Pd2MnSb", "space_group": "Fm-3m", "property": "phonon-limited electrical resistivity", "method": {"name": "An attempt at harmonic phonons and their coupling to each spin's electrons by linear response in PBEsol, without spin–orbit coupling", "program": "dft", "known_error": "It leaves out magnons and disorder of the spins, and in our tests it gave 0.24 to 0.79 times the measured resistivities of seven magnets that are ordered at 300 K, and Fe's current a polarisation of 21%, against 77% measured in a film (arXiv:2412.20531)."}, "notes": ["It's in PBEsol since we don't run r²SCAN's linear response on magnets.", "The remaining notes are on the crystal's structure and ground state.", "r²SCAN can give a metal moments that are too large, or that the real one lacks, and can choose the wrong order."], "values": {"resistivity_300K_microohm_cm": null}, "structure": {"cell": {"a": 6.439}, "sites": [["Pd", "8c", 0.25, 0.25, 0.25], ["Mn", "4a", 0, 0, 0], ["Sb", "4b", 0.5, 0.5, 0.5]], "relaxed_in": "r²SCAN", "starting_structure": "a measured one from the Crystallography Open Database"}, "measured": ["The measured Curie temperature is 247 K, on a chemically ordered alloy (Webster and Tebble, Philosophical Magazine, 1967)."], "ground_state": {"method": "r²SCAN", "program": "dft", "energy_above_hull_meV_per_atom": 40, "magnetic_order": "ferromagnetic"}, "notes_on_the_results": {"notes": ["No value is given. In PBEsol it has an imaginary harmonic phonon, of 3.9i meV at q = (0.67, 0.67, 0) in the reciprocal axes of the cell that is given. In this magnetic order the crystal may distort, or be held by its atoms' own motion, or the functional may be wrong. A mode this small can also come from too few k-points. In that phonon, Pd has 62% of the atoms' mean square displacement, Sb 23% and Mn 15%. Of the mean square motion between Pd and its nearest neighbours (Mn and Sb), 2% is along the bonds and the rest across them. The run stops at the first phonon past about 2.5i meV, so any that it hadn't reached may be more strongly imaginary. For the linear response, the crystal was first relaxed again in PBEsol, where its volume is 3.3% smaller. The moments within its atoms' spheres are 6% below the ground state's, and its net moment is 4.30 μB per formula unit, against the ground state's 4.46."]}, "run_times": {"this_property": ["PBEsol single point (4 atoms, 5×5×5 k-mesh, spin-polarised): 4 s on 4 vCPUs (Intel Xeon).", "PBEsol relaxation, 2 runs (4 atoms, spin-polarised, 5 steps): 5 s (8×8×8 k-mesh) and 18 s (15×15×15 k-mesh) on 4 vCPUs (Intel Xeon).", "PBEsol DFPT electron–phonon coupling with its ground state and Boltzmann resistivity, stopped early after an imaginary phonon (4 atoms, 9×9×9 k-mesh, 3×3×3 q-mesh, spin-polarised): 3.8 min on 16 vCPUs (AMD EPYC).", "Together these used 63 vCPU-minutes."]}}